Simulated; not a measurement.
{"step": "N• + H₂ → N–H + H", "site": "a dangling bond on N, backed by two Al and one Ga", "place": "0.8 Å into the Al₀.₂₅Ga₀.₇₅N from interface 2, the N face, (000-1), of Al₀.₂₅Ga₀.₇₅N under Si₃N₄", "stack": "Si₃N₄ on the polar faces of Al₀.₂₅Ga₀.₇₅N", "series": ["the step X• + H₂ → X–H + H (X is the site's own atom), at the dangling bonds in a stack of Si₃N₄ on the polar faces of Al₀.₂₅Ga₀.₇₅N", "X• + H₂ → X–H + H (X is the site's own atom), at the dangling bond that H162 leaves in a stack of Si₃N₄ on the polar faces of Al₀.₂₅Ga₀.₇₅N, and in stacks of the same bonding, by the channel's share of Al"], "model": "The clean cell has 292 atoms and is 11.5 × 11.5 Å in the plane. It repeats 12 Å of Al₀.₂₅Ga₀.₇₅N and 11 Å of amorphous Si₃N₄, with no vacuum. In the plane the Al₀.₂₅Ga₀.₇₅N has r²SCAN's lattice constant of GaN (a = 3.184 Å). About a quarter of each plane's cations are Al, at random, but its band edges are an ordered alloy's. The film is one small network of about 3.0 g/cm³, which stands in for the glass. 10% of its atoms are H, which its band edges and permittivity leave out. Interface 1 has ten Ga–N and three Al–N bonds to the film. Interface 2 has seven N–Si bonds to the film, with three threefold N atoms left unbonded to it. Both faces' bonding was chosen by counting electrons, to fill every bond and to offset the crystal's polarisation. In r²SCAN the highest filled level, which lies mostly on N in the film, is 0.5 eV over the channel's valence edge. The cell has one twofold N atom, five fourfold N atoms and one fivefold Si atom. The cell has the bonds of a model of Si₃N₄ on the polar faces of GaN. That is one of 48 networks that were annealed by switching bonds under a model of springs, with 21 H atoms on chosen sorts of site. The learned potential PET-MAD relaxed the lowest, and r²SCAN chose among eight for a low energy, a clean gap, a small field in the channel and a usual density. The cell was aged until 47 anneals and pushes with PET-MAD proposed nothing that r²SCAN put 0.01 eV lower. r²SCAN then relaxed its atoms and its period. A real interface has many local structures, and this is only one.", "method": "Plane-wave PAW DFT in our DFT code, with waves that fade out about a cutoff of 510 eV and end at 561, the one k-point (¼, ¼, ¼) and 0.01 eV of Gaussian smearing. A model of springs sketched routes for this step, with its possible partners and the sides from which they meet. PET-MAD and another learned potential followed those, and proposed 3 routes. The meta-GGA r²SCAN took a single point at each one's top, and relaxed the ends of each, with all atoms free in a fixed lattice. It ran a climbing-image nudged elastic band of five inner images on 1 of them. That path dipped under an end, so it was run again from the dip. The screened hybrid HSE06 then relaxed that route's ends and band again. The values in the double range-separated hybrid HISS and the long-range corrected hybrid LC-ωPBE are single points on HSE06's structures. The values in r²SCAN+rVV10 and the GGA RPBE are single points on r²SCAN's structures. The periodic images of each stage's fitted dipole are removed by this study's own model of layered dielectrics. Every functional's start, top and end were solved with a search for lower electronic states. This is one step at one site of one model, and another mechanism can be lower. The energies have no vibrations, tunnelling or temperature.", "known_errors": "Against 10 measured activation energies of H₂'s reaction with dangling bonds and of the H's loss, with zero-point terms, HSE06 was 0.35 eV off on average (16% of their size). That missed our marks, but beat predicting no change between like cases. The others' mean misses were: HISS 0.36 eV (17%), r²SCAN 0.39 eV (18%). At the Si and Ge of a channel, its barriers counted from H₂ in the gas were on average 0.33 eV too low (21%), and its energies to free an H atom 0.48 eV too high (18%). Some of the measured barriers count from H₂ dissolved in the oxide, which could move that first error by 0.1 eV (6%) either way. Those are all in Si, SiGe, SiC or SiO₂, and no other material's, passivant's or step's energy was checked. In 162 cases drawn at random, a wider search from another seed found a top over 0.1 eV lower in r²SCAN for 11, by up to 1.05 eV (65% of its barrier). In 124 cases, VASP's r²SCAN barrier on the same structures differed by 0.01 eV on average (0.9%). A site alone was relaxed once from the clean stack's structure, with no search for lower forms. ", "notes": ["In HSE06 and r²SCAN the H that is given off ends bonded to N173, and not as a free atom.", "In HSE06 and r²SCAN the start lies under 0.03 eV below the top, and so is hardly a minimum.", "In r²SCAN the start's H₂ is stretched, so it is bound to the site and not free.", "In HSE06, HISS, LC-ωPBE, r²SCAN, r²SCAN+rVV10 and RPBE the end has spin or a change of bonds elsewhere in the stack. Its energy then depends on this thin cell, so no barrier or reaction energy uses it.", "In RPBE the top's final energy lies 0.02 eV under an end's, which stands for it."], "conventions": "The reaction energy is the end's less the start's. Each is this route's own local minimum, with the reactants or the products side by side, and their lowest form can lie well under it. Atoms keep their numbers in the clean stack, but for added ones and the site's own H, which follow those, and z runs across the layers. Each near atom is given in one periodic image, so a bond may cross the cell's edge. An IAO charge is an atom's charge in our DFT code's intrinsic atomic orbitals.", "bonds_in_HSE06": {"broken": ["H293–H294"], "formed": ["N15–H293", "N173–H294"]}, "barrier_eV": {"HSE06": 0.01, "HISS": 0.08, "LC-ωPBE": 0.07, "r²SCAN": 0.0, "r²SCAN+rVV10": 0.0, "RPBE": 0.0}, "eV over the neutral dangling bond alone and H₂ in the gas": {"start": {"HSE06": 0.4, "HISS": 0.35, "LC-ωPBE": 0.4, "r²SCAN": 0.35, "r²SCAN+rVV10": 0.23, "RPBE": 0.78}, "top": {"HSE06": 0.41, "HISS": 0.43, "LC-ωPBE": 0.47, "r²SCAN": 0.35, "r²SCAN+rVV10": 0.23, "RPBE": 0.78}}, "eV over the neutral passivated site alone and a free H atom": {"start": {"HSE06": 0.7, "HISS": 0.69, "LC-ωPBE": 0.81, "r²SCAN": 0.41, "r²SCAN+rVV10": 0.34, "RPBE": 0.66}, "top": {"HSE06": 0.71, "HISS": 0.77, "LC-ωPBE": 0.88, "r²SCAN": 0.42, "r²SCAN+rVV10": 0.34, "RPBE": 0.66}}, "reaction_energy_between_the_separated_parts_eV": {"HSE06": -0.3, "HISS": -0.34, "LC-ωPBE": -0.41, "r²SCAN": -0.07, "r²SCAN+rVV10": -0.11, "RPBE": 0.11}, "agreement_of_the_functionals": {"spread_of_the_barrier": "0.08 eV, where HSE06's barrier is 0.01 eV"}, "paths": {"HSE06": {"distance_along_it_angstrom": [0.0, 0.38, 0.93, 1.67, 2.35, 3.02, 3.71], "uncorrected_energy_eV": [0.0, 0.01, -0.44, -0.61, -1.64, -2.17, -2.29], "lengths_angstrom": {"N15–H293": [1.77, 1.53, 1.04, 1.04, 1.02, 1.02, 1.02], "N173–H294": [3.07, 2.78, 2.55, 1.86, 1.06, 1.01, 1.01], "H293–H294": [0.76, 0.81, 1.43, 1.48, 1.73, 1.79, 1.91]}}, "r²SCAN": {"distance_along_it_angstrom": [0.0, 0.2, 0.77, 1.55, 2.16, 2.89, 3.57], "uncorrected_energy_eV": [0.0, 0.0, -0.36, -0.53, -1.29, -1.96, -2.07], "lengths_angstrom": {"N15–H293": [1.7, 1.59, 1.05, 1.05, 1.03, 1.02, 1.02], "N173–H294": [2.96, 2.8, 2.57, 1.83, 1.08, 1.01, 1.01], "H293–H294": [0.78, 0.8, 1.4, 1.44, 1.66, 1.77, 1.91]}}}, "hydrogen's_vibrations_in_r²SCAN": {"moving_atoms_with_all_others_held": ["H293", "H294"], "harmonic_modes_per_cm": {"start": [247, 310, 537, 550, 710, 3585], "top": [128, 334, 438, 684, 822, 3139], "end": [505, 868, 953, 1156, 3267, 3421], "H₂ in the gas": [4437]}, "note": "The top's unstable mode needs atoms that are held here, so it isn't among these, and the top's zero-point term keeps a mode too many.", "zero_point_energy_to_add_eV": {"barrier": {"H": -0.024, "D": -0.017}, "top_over_H₂_in_the_gas": {"H": 0.07, "D": 0.05}, "reverse_barrier": {"H": -0.287, "D": -0.203}, "reaction_energy": {"H": 0.262, "D": 0.186}}}, "electrons_in_HSE06": {"gap of Al₀.₂₅Ga₀.₇₅N, eV": 3.72, "start": {"iao_charges": {"H293": 0.02, "H294": 0.01, "N15": -0.72}, "hirshfeld_spins": {"N15": 0.66}, "localised orbitals over the valence edge of Al₀.₂₅Ga₀.₇₅N": [{"eV": 2.14, "spin": "down", "filling": 0.0, "largest_shares": {"N15": 0.56, "H294": 0.09}}]}, "top": {"iao_charges": {"H293": 0.06, "H294": 0.02, "N15": -0.77}, "hirshfeld_spins": {"N15": 0.56, "H294": 0.15}, "localised orbitals over the valence edge of Al₀.₂₅Ga₀.₇₅N": [{"eV": 2.24, "spin": "down", "filling": 0.0, "largest_shares": {"N15": 0.47, "H294": 0.18, "H293": 0.08}}]}, "end": {"iao_charges": {"H293": 0.29, "H294": 0.28, "N15": -0.93}, "hirshfeld_spins": {"Si221": 0.44, "N9": 0.11, "N251": 0.1}}}, "ends_in_HSE06": {"start": [{"atom": "H293", "bonds_angstrom": {"H294": 0.763}}, {"atom": "H294", "bonds_angstrom": {"H293": 0.763}}, {"atom": "N15", "bonds_angstrom": {"Al30": 1.882, "Al22": 1.9, "Ga29": 1.916}, "bond_angles_degrees": [116.2, 116.5, 119.8]}], "end": [{"atom": "H293", "bonds_angstrom": {"N15": 1.022}}, {"atom": "H294", "bonds_angstrom": {"N173": 1.011}}, {"atom": "N15", "bonds_angstrom": {"H293": 1.022, "Al30": 1.935, "Al22": 1.94, "Ga29": 1.957}, "bond_angles_degrees": [99.2, 107.2, 110.1, 110.8, 112.2, 116.0]}]}, "near_atoms_in_HSE06_angstrom": {"start": {"H294": [0.29, 0.09, -0.03], "H293": [-0.09, -0.04, 0.62], "H172": [0.39, 1.1, -1.68], "H176": [0.89, -1.44, -1.19], "N171": [0.74, 0.26, -2.16], "N15": [-0.46, -0.17, 2.35], "N173": [-2.58, -0.94, -0.33], "N175": [1.45, -2.29, -1.13], "H164": [2.64, -0.95, 1.11], "Al22": [1.32, 0.34, 2.74], "N251": [-0.17, 2.75, -1.53], "Si216": [2.48, 0.42, -2.12], "Si230": [-2.05, -2.28, -1.19], "Al30": [-1.79, 1.13, 2.6], "Ga29": [-0.88, -2.02, 2.6], "N1": [1.66, 2.03, 2.24], "N6": [2.58, -0.95, 2.13], "N183": [-2.79, 2.08, -0.49], "N9": [-1.26, 2.81, 1.75], "Si204": [-3.47, 0.43, -0.74], "H174": [-2.77, -2.31, 1.18], "N246": [-1.18, -3.62, -0.31], "H161": [-3.73, 0.46, 1.29], "N14": [-3.56, 0.57, 2.28], "N13": [-2.72, -2.49, 2.19], "N37": [1.34, 0.23, 4.64], "N45": [-1.8, 1.09, 4.52], "N44": [-0.92, -2.02, 4.58], "Ga60": [-0.47, -0.21, 5.2]}, "top, those over 0.1 Å from the start": {"H294": [0.0, 0.0, 0.0], "H293": [-0.2, -0.07, 0.78]}, "end, those over 0.1 Å from the start": {"H294": [-2.0, -0.77, 0.47], "H293": [-0.35, -0.04, 1.13], "N15": [-0.49, -0.16, 2.13], "N251": [-0.13, 2.84, -1.75], "Si230": [-1.99, -2.35, -1.26], "N9": [-1.37, 2.85, 2.0], "Si204": [-3.5, 0.55, -0.77], "H174": [-2.81, -2.5, 1.19]}}, "run_times": ["r²SCAN relaxation in our DFT code (292 atoms): 58 s on 16 vCPUs (AMD EPYC).", "r²SCAN single point with a search for lower states in our DFT code, 5 runs (291 to 293 atoms): 137 to 507 s each on 16 vCPUs (AMD EPYC, Intel Xeon).", "sketches of the reaction's routes from a model of springs: 4 s on 2 vCPUs (AMD EPYC).", "searches for saddles and their ends with a learned potential, and not DFT (293 atoms): 91 s on one shared H100.", "r²SCAN single point in our DFT code, 3 runs (293 atoms): 86 to 122 s each on 16 vCPUs (AMD EPYC, Intel Xeon).", "r²SCAN relaxation of a reaction's end in our DFT code, 9 runs (291 to 293 atoms): 121 to 345 s each on 16 vCPUs (AMD EPYC, Intel Xeon).", "search of the reaction's routes with the learned potential PET-MAD (293 atoms): 1,281 s on 16 vCPUs (AMD EPYC).", "r²SCAN elastic band in our DFT code, 2 runs (293 atoms): 1,374 to 1,694 s each on 32 vCPUs (AMD EPYC, Intel Xeon).", "HSE06 relaxation in our DFT code (292 atoms): 342 s on 16 vCPUs (AMD EPYC).", "HSE06 single point with a search for lower states in our DFT code, 5 runs (291 to 293 atoms): 37 to 46 s each on one H200.", "HSE06 relaxation of a reaction's end in our DFT code, 3 runs (291 to 293 atoms): 22 to 27 s each on one H200.", "HSE06 elastic band in our DFT code (293 atoms): 233 s on one H200.", "HISS single point with a search for lower states in our DFT code, 5 runs (291 to 293 atoms): 51 to 68 s each on one H200.", "RPBE single point with a search for lower states in our DFT code, 5 runs (291 to 293 atoms): 109 to 277 s each on 16 vCPUs (AMD EPYC, Intel Xeon).", "r²SCAN+rVV10 single point with a search for lower states in our DFT code, 5 runs (291 to 293 atoms): 168 to 322 s each on 16 vCPUs (AMD EPYC, Intel Xeon).", "LC-ωPBE single point with a search for lower states in our DFT code, 5 runs (291 to 293 atoms): 72 to 101 s each on one H200.", "r²SCAN displacements of hydrogen in our DFT code, 3 runs (293 atoms): 551 to 784 s each on 16 vCPUs (AMD EPYC, Intel Xeon)."]}